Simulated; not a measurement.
{"title": "Hydrogen transfer between ligands, on α-cristobalite SiO₂(101) with 4.9 single silanols per nm²: first AlMe₃ monomer binds at O–H and loses Me as CH₄; and in this step one grafted Me takes a hydrogen from another and leaves as CH₄", "sort": "hydrogen transfer between ligands", "process": "Steps of this sort occur in a precursor's thermal decomposition, as in chemical vapour deposition. These molecules and this surface are one of many combinations that were calculated for comparison, and need not be a working process.", "equation": "O–AlMe₂* → O–Al(CH₂)* + CH₄", "notation": "A star marks what is bound to the surface. The atoms before a grafted atom count the surface's hydrogens that its ligands have taken, and it may be bonded to more. Me is methyl.", "surface": "α-cristobalite SiO₂(101) with 4.9 single silanols per nm², carrying the product of O–H* + AlMe₃ → O–AlMe₂* + CH₄. Its Al atom is bonded to one O and one OH of the face's own", "molecules": ["AlMe₃, trimethylaluminium (TMA)", "CH₄, methane"], "series": [{"series": "on several surfaces: first AlMe₃ monomer binds at X–H and loses Me as CH₄; and in this step one grafted Me takes a hydrogen from another and leaves as CH₄", "what_changes": "the surface", "here": "α-cristobalite SiO₂(101) with 4.9 single silanols per nm²"}, {"series": "on α-cristobalite SiO₂(101) with 4.9 single silanols per nm²: first MMe₃ binds at O–H and loses Me as CH₄; and in this step one grafted Me takes a hydrogen from another and leaves as CH₄", "what_changes": "the central atom M", "here": "Al"}, {"series": "on α-cristobalite SiO₂(101) with 4.9 single silanols per nm²: first AlL₃ binds at O–H and loses L as HL; and in this step one grafted L takes a hydrogen from another and leaves as HL", "what_changes": "the ligand L", "here": "Me"}], "method": {"slab": "The slab was cut from the bulk crystal, with two sheets of tetrahedra. Its lowest layers are held at the bulk's places, and their cut bonds are capped with H. Its top was annealed with the learned potential PET-MAD-S 1.6, and r²SCAN+rVV10 then chose among several forms. The cell has r²SCAN+rVV10's own lattice constants. For this record DFT relaxed all but the 40 held atoms of the slab's 120 (AlSi₃₂C₂H₂₁O₆₄), in a periodic cell of 12.86 by 12.86 Å at 99° (1.63 nm²) that is 25 Å high.", "dft": "Plane-wave PAW DFT in our DFT code, with a cutoff of 540 eV (around which the plane waves fade out), the Γ point alone, Gaussian smearing of 0.01 eV and a dipole correction. Each gas is one molecule in a box, at the same cutoff. Structures were converged on r²SCAN+rVV10's own forces, to 0.03 eV/Å unless a doubt says otherwise, by our optimiser, in which a learned potential only chooses the next point. Each energy is then a single point with a search for lower electronic states, magnetic ones included. The values in HSE06-D3(BJ), rev-vdW-DF2, RPBE and ωB97M-V are such single points on r²SCAN+rVV10's structures, and not those methods' own minima or saddles. RPBE has no dispersion term, so can put a state that dispersion binds, as it does a large adsorbed molecule, far too high.", "search": "Paths were searched with the potential PET-MAD (PET-MAD-S 1.6, learned from r²SCAN without spin), with D3(BJ) added. From 2 choices of reacting atoms it relaxed 210 poses with the bonds half made, tried to climb from 22 of them to saddles, and drove the bonds from 20 other starts, and found 36 paths, repeats included. A second learned potential made 139 further searches for saddles. 6 of the lowest paths were then tried in DFT. The record gives one that runs downhill from the gas if there is one, and otherwise the lowest, preferring those without side reactions. Each saddle has a negative curvature in DFT, and was followed down on both sides. A lower path, or another reaction altogether, may exist.", "clusters": "A value “on a cluster” is the slab's in ωB97M-V, plus the named method's less ωB97M-V's on C2H15AlO5Si3, which is cut from each structure around the reacting atoms, with H on its 7 cut bonds. A gas is its own cluster. Those runs are our DFT code's, all-electron and scalar-relativistic, with the functionals in x2c-TZVPPall with added diffuse functions, and with no counterpoise correction. CCSD(T) is on restricted Hartree–Fock orbitals, with a frozen core and frozen natural orbitals, in x2c-TZVPPall, and MP2 adds the step to x2c-QZVPPall with diffuse functions, without extrapolating. Whatever the cluster leaves out, such as most of a molecule's binding by dispersion, stays the hybrid's. As a test of the cut, the change from r²SCAN+rVV10 to ωB97M-V in the barrier differs by 0.01 eV between cluster and slab, or 0% of that value.", "zero_point_terms": "They are harmonic, from the vibrations of 14 atoms at and around the reacting bonds, with all the others held. Each is for r²SCAN+rVV10's own states, and needn't suit a method whose value is between others."}, "known_errors": ["This sort of step hasn't been checked against measurements. Where 17 of our saddles' energies from the gas were set against experiments, mostly for small molecules on silicon and metals, r²SCAN+rVV10 was off by 0.38 eV on average (70% of their mean size), and too low in 16. On the same structures the error was 0.30 eV (55%) in rev-vdW-DF2, 0.28 eV (51%) in RPBE.", "In 97 random steps of this kind, searched with one potential, a second search with twice the tries found a path more than 0.1 eV lower, or one with no barrier, in 16, where barriers averaged 0.9 eV. Three slower ones hadn't ended, and neither search can find a mechanism that wasn't among its routes.", "On our structures, mostly of non-metals, VASP's single points repeated 133 of r²SCAN+rVV10's barriers to 0.008 eV on average (1% of their mean size), and 159 reaction energies to 0.012 eV (1%). A finer k-mesh moved such values by under 0.01 eV on average (under 1%), and by 0.17 eV at most.", "Energies are electronic ones, extrapolated to no smearing, with no zero-point, thermal or entropy terms and no spin–orbit coupling. They hold for this slab and coverage, and the slab's size wasn't varied for this case."], "doubts": ["Some of these results are doubtful; see the notes after them."], "reacting_bonds": {"site_and_mechanism": "from a CH₃ bonded to one Al", "bonds_to_form": ["H114–C117"], "bonds_to_break": ["C113–H114", "Al112–C117"]}, "outcome": "One saddle was found on the path.", "values": [{"quantity": "barrier", "definition": "The energy of the saddle less that of the surface before the step.", "eV": {"r²SCAN+rVV10": 3.09, "CCSD(T) on a cluster": 3.46, "HSE06-D3(BJ)": 3.18, "rev-vdW-DF2": 2.98, "RPBE": 3.02, "ωB97M-V": 3.43}, "agreement": "The slab's 4 methods with dispersion span 0.45 eV, or 15% of r²SCAN+rVV10's value.", "zero_point_term_to_add_eV": {"r²SCAN+rVV10": -0.19}}, {"quantity": "reverse barrier, with further reactions", "definition": "The energy of the saddle less that of the path's end. It isn't that of the equation as written, since other bonds have changed too (in the path's end, H109–C113 formed, and O106–H109 parted).", "eV": {"r²SCAN+rVV10": 4.06, "CCSD(T) on a cluster": 4.47, "HSE06-D3(BJ)": 4.11, "rev-vdW-DF2": 3.97, "RPBE": 4.0, "ωB97M-V": 4.42}, "agreement": "The slab's 4 methods with dispersion span 0.45 eV, or 11% of r²SCAN+rVV10's value.", "zero_point_term_to_add_eV": {"r²SCAN+rVV10": -0.18}}, {"quantity": "reaction energy, with further reactions", "definition": "The energy of the products apart less that of the surface before the step. It's negative where the step releases energy. The surface after was relaxed from this path's end, and may not be in its lowest form. It isn't that of the equation as written, since other bonds have changed too (in the surface after the step, H109–C113 formed, and O106–H109 parted).", "eV": {"r²SCAN+rVV10": -0.83, "CCSD(T) on a cluster": -0.86, "HSE06-D3(BJ)": -0.77, "rev-vdW-DF2": -0.87, "RPBE": -1.09, "ωB97M-V": -0.84}, "agreement": "The slab's 4 methods with dispersion agree on the sign, and span 0.10 eV, or 12% of r²SCAN+rVV10's value. RPBE, without dispersion, has the same sign as r²SCAN+rVV10.", "zero_point_term_to_add_eV": {"r²SCAN+rVV10": -0.04}}, {"quantity": "reaction energy before anything leaves, with further reactions", "definition": "The energy of the path's end less that of the surface before the step. It isn't that of the equation as written, since other bonds have changed too (in the path's end, H109–C113 formed, and O106–H109 parted).", "eV": {"r²SCAN+rVV10": -0.97, "CCSD(T) on a cluster": -1.0, "HSE06-D3(BJ)": -0.93, "rev-vdW-DF2": -0.99, "RPBE": -0.97, "ωB97M-V": -0.99}, "agreement": "The slab's 4 methods with dispersion agree on the sign, and span 0.06 eV, or 6% of r²SCAN+rVV10's value. RPBE, without dispersion, has the same sign as r²SCAN+rVV10.", "zero_point_term_to_add_eV": {"r²SCAN+rVV10": -0.01}}, {"quantity": "desorption energy of what leaves, with further reactions", "definition": "The energy of the products apart less that of the path's end. It includes the surface's relaxation afterwards, and no barrier to it was searched for. It isn't that of the equation as written, since other bonds have changed too (in the surface after the step, H109–C113 formed, and O106–H109 parted; in the path's end, H109–C113 formed, and O106–H109 parted).", "eV": {"r²SCAN+rVV10": 0.14, "CCSD(T) on a cluster": 0.14, "HSE06-D3(BJ)": 0.15, "rev-vdW-DF2": 0.12, "RPBE": -0.12, "ωB97M-V": 0.14}, "agreement": "The slab's 4 methods with dispersion agree on the sign, and span 0.03 eV, or 21% of r²SCAN+rVV10's value. RPBE, without dispersion, has the opposite sign to r²SCAN+rVV10.", "zero_point_term_to_add_eV": {"r²SCAN+rVV10": -0.03}}], "rate_constants": {"about": "log₁₀ of rates in s⁻¹ over one saddle at one site, by harmonic transition-state theory. Each takes its method's energies, and r²SCAN+rVV10's quantum vibrations of the atoms that the zero-point terms cover, with those under 50 cm⁻¹ raised to that. The spread is that of the methods with dispersion. It isn't the whole error, since tunnelling, other paths, anharmonic motion and the other atoms' entropy are left out. None is given where a barrier is too low for the theory, or from a molecule that the method binds by under 3kT. They haven't been checked against measurements, and aren't rates of growth or etching.", "tables": [{"of": "From the surface before the step over the saddle.", "rates": [{"celsius": 100, "log10_per_second": {"r²SCAN+rVV10": -26.4, "CCSD(T) on a cluster": -31.4, "HSE06-D3(BJ)": -27.6, "rev-vdW-DF2": -24.8, "RPBE": -25.5, "ωB97M-V": -31.0}, "spread_in_decades": 6.6}, {"celsius": 200, "log10_per_second": {"r²SCAN+rVV10": -18.0, "CCSD(T) on a cluster": -22.0, "HSE06-D3(BJ)": -19.0, "rev-vdW-DF2": -16.8, "RPBE": -17.3, "ωB97M-V": -21.6}, "spread_in_decades": 5.2}, {"celsius": 300, "log10_per_second": {"r²SCAN+rVV10": -12.6, "CCSD(T) on a cluster": -15.9, "HSE06-D3(BJ)": -13.4, "rev-vdW-DF2": -11.6, "RPBE": -12.0, "ωB97M-V": -15.6}, "spread_in_decades": 4.3}, {"celsius": 400, "log10_per_second": {"r²SCAN+rVV10": -8.8, "CCSD(T) on a cluster": -11.6, "HSE06-D3(BJ)": -9.5, "rev-vdW-DF2": -7.9, "RPBE": -8.3, "ωB97M-V": -11.3}, "spread_in_decades": 3.7}]}]}, "states": {"about": "All of these are r²SCAN+rVV10's, unless a key names another method. An atom's number is its place in the cell, and a bonded neighbour is any atom within about 1.3 times the sum of the covalent radii, which at a saddle can be a mere contact. Energies count from the surface before the step, with any arriving gas far away. An imaginary wavenumber is from DFT's curvature along a direction that the optimiser's model gave, so its size is a lower limit. Stiff vibrations are the harmonic ones above 1300 cm⁻¹, of the atoms around the reacting bonds alone. A slab's gap and edges are those of the whole thin slab at its k-points, surface states and underside included, so they aren't the material's own. Where a molecule has no bound empty level, its LUMO is a state of its box. The dipole is the whole cell's, and is positive where its positive end is on top.", "in_order": [{"state": "the surface before the step", "is": "a minimum", "energy_eV": 0.0, "lengths_Å": {"H114–C117": 3.51, "C113–H114": 1.09, "Al112–C117": 1.96}, "bonded_neighbours_Å": {"Al112": "O98 1.75, O105 2.00, C113 1.96, C117 1.96", "C113": "H114 1.09, H115 1.10, H116 1.10, Al112 1.96", "H114": "C113 1.09", "C117": "H118 1.09, H120 1.10, H119 1.10, Al112 1.96"}, "bader_charges_e": {"Al112": 2.47, "C113": -0.73, "H114": 0.0, "C117": -0.71}, "gap_eV": {"r²SCAN+rVV10": 5.1, "HSE06-D3(BJ)": 5.94}, "band_edges_from_the_vacuum_eV": {"r²SCAN+rVV10": {"highest_filled": -6.66, "lowest_empty": -1.56}, "HSE06-D3(BJ)": {"highest_filled": -7.3, "lowest_empty": -1.36}}, "dipole_e_Å": -0.07}, {"state": "the path's start", "is": "a minimum", "energy_eV": 0.02, "lengths_Å": {"H114–C117": 3.48, "C113–H114": 1.1, "Al112–C117": 1.95}}, {"state": "the saddle", "is": "a saddle", "energy_eV": 3.09, "lengths_Å": {"H114–C117": 1.36, "C113–H114": 1.75, "Al112–C117": 2.17}, "angles_deg": {"C113–H114–C117": 151, "Al112–C117–H114": 51}, "imaginary_wavenumber_per_cm": 1234, "bonded_neighbours_Å": {"Al112": "H114 1.69, O98 1.71, O105 1.94, C113 1.85, C117 2.17", "C113": "H116 1.09, H115 1.09, Al112 1.85", "H114": "C117 1.36, Al112 1.69", "C117": "H118 1.09, H120 1.09, H119 1.10, H114 1.36, Al112 2.17"}, "bader_charges_e": {"Al112": 2.51, "C113": -1.19, "H114": 0.14, "C117": -0.49}, "gap_eV": {"r²SCAN+rVV10": 2.69, "HSE06-D3(BJ)": 3.34}, "dipole_e_Å": -0.11}, {"state": "the path's end", "is": "a minimum", "energy_eV": -0.97, "lengths_Å": {"H114–C117": 1.09, "C113–H114": 3.42, "Al112–C117": 4.42}, "bonded_neighbours_Å": {"Al112": "O98 1.73, O106 1.75, O78 2.18, C113 1.92", "C113": "H115 1.09, H116 1.09, H109 1.09, Al112 1.92", "H114": "C117 1.09", "C117": "H118 1.09, H114 1.09, H119 1.09, H120 1.09"}, "bader_charges_e": {"Al112": 2.51, "C113": -0.75, "H114": -0.01, "C117": 0.01}, "gap_eV": {"r²SCAN+rVV10": 5.71, "HSE06-D3(BJ)": 6.61}, "dipole_e_Å": -0.21, "other_bonds_since_the_reactants": "O78–Al112, O106–Al112 and H109–C113 formed, and O105–Al112 and O106–H109 parted"}, {"state": "the surface after the step", "is": "a minimum", "stiff_vibrations_per_cm": [1442, 1447, 3027, 3088, 3124, 3728], "bonded_neighbours_Å": {"Al112": "O98 1.73, O106 1.75, O78 2.17, C113 1.93", "C113": "H115 1.09, H116 1.09, H109 1.09, Al112 1.93"}, "bader_charges_e": {"Al112": 2.51, "C113": -0.75}, "gap_eV": {"r²SCAN+rVV10": 5.7, "HSE06-D3(BJ)": 6.6}, "band_edges_from_the_vacuum_eV": {"r²SCAN+rVV10": {"highest_filled": -7.4, "lowest_empty": -1.7}, "HSE06-D3(BJ)": {"highest_filled": -8.09, "lowest_empty": -1.49}}, "dipole_e_Å": -0.22, "other_bonds_since_the_reactants": "O78–Al112, O106–Al112 and H109–C113 formed, and O105–Al112 and O106–H109 parted"}, {"state": "the leaving gas", "is": "a molecule of CH₄", "lengths_Å": {"H114–C117": 1.09}, "bonded_neighbours_Å": {"H114": "C117 1.09", "C117": "H120 1.09, H114 1.09, H118 1.09, H119 1.09"}, "bader_charges_e": {"H114": 0.0, "C117": 0.02}, "homo_lumo_gap_eV": {"r²SCAN+rVV10": 9.74, "HSE06-D3(BJ)": 10.18}}]}, "structures": {"about": "Positions in Å of the reacting groups and the atoms that hold them, with the vacuum along +z. The slab is periodic in its plane, so two bonded atoms may be printed a cell apart. The minima and saddles are r²SCAN+rVV10's.", "the path's start": "O78 3.67 13.14 12.37; O98 1.59 11.35 13.82; O105 4.58 11.41 14.05; O106 0.86 14.83 14.18; H109 1.48 14.26 14.64; Al112 2.84 11.44 15.05; C113 2.99 13.21 15.90; H114 3.75 13.15 16.68; H115 2.09 13.56 16.41; H116 3.33 14.01 15.23; C117 3.03 9.80 16.08; H118 2.16 9.64 16.73; H119 3.11 8.91 15.45; H120 3.91 9.80 16.74", "the saddle": "O78 3.65 13.17 12.37; O98 1.61 11.20 13.84; O105 4.53 11.56 14.08; O106 0.90 14.81 14.19; H109 1.64 14.30 14.75; Al112 2.78 11.95 14.84; C113 2.82 13.53 15.79; H114 3.18 11.96 16.48; H115 2.11 13.74 16.60; H116 3.60 14.29 15.74; C117 3.03 10.61 16.53; H118 2.04 10.40 16.93; H119 3.28 9.83 15.80; H120 3.76 10.51 17.34", "the path's end": "O78 3.45 12.97 12.57; O98 1.35 11.53 13.75; O105 4.91 11.45 14.15; O106 1.28 14.42 13.97; H109 2.48 13.53 16.75; Al112 2.15 12.95 14.33; C113 3.10 13.02 16.00; H114 2.80 9.66 15.46; H115 3.39 12.05 16.39; H116 4.02 13.61 15.91; C117 2.27 8.76 15.74; H118 1.21 8.89 15.50; H119 2.67 7.91 15.18; H120 2.39 8.58 16.80"}, "notes_on_the_results": {"doubts": ["By the path's end, H109–C113 formed, and O106–H109 parted too. The equation doesn't show that, and the energies include it."]}, "run_times": ["search for the lowest product with the learned potential PET-MAD and D3(BJ), 2 runs (120 to 125 atoms): 386 to 546 s each on 16 vCPUs (AMD EPYC, Intel Xeon).", "first guesses at the step's saddles with the learned potential PET-MAD and D3(BJ), 2 runs (120 to 125 atoms): 370 to 578 s each on 16 vCPUs (AMD EPYC).", "relaxations with a learned potential, and not DFT, 2 runs (115 to 120 atoms): 8 to 54 s each on one shared H100.", "checks of the proposed structures with the learned potential PET-MAD and D3(BJ), 3 runs (120 to 125 atoms): 38 to 130 s each on 8 vCPUs (AMD EPYC, Intel Xeon).", "r²SCAN+rVV10 relaxation in our DFT code, with the learned potential PET-MAD choosing the steps, 11 runs (112 to 120 atoms): 32 to 487 s each on 16 vCPUs (AMD EPYC).", "r²SCAN+rVV10 single point in our DFT code, with a search for lower electronic states, 15 runs (112 to 120 atoms): 43 to 266 s each on 16 vCPUs (AMD EPYC, Intel Xeon).", "r²SCAN+rVV10 relaxation of a molecule in our DFT code, with the learned potential PET-MAD choosing the steps, 3 runs (5 to 13 atoms): 16 to 54 s each on 8 vCPUs (AMD EPYC, Intel Xeon).", "r²SCAN+rVV10 single point of a molecule in our DFT code, with a search for lower electronic states, 3 runs (5 to 13 atoms): 24 to 56 s each on 8 vCPUs (AMD EPYC, Intel Xeon).", "search for the step's paths with the learned potential PET-MAD and D3(BJ) (120 atoms): 4,822 s on 16 vCPUs (AMD EPYC).", "searches for saddles and their ends with a learned potential, and not DFT, 3 runs (120 atoms): 17 to 314 s each on one shared H100.", "turning groups about their bonds, with no energies: 3 s on 4 vCPUs (AMD EPYC).", "r²SCAN+rVV10 search for saddles and their ends in our DFT code, with the learned potential PET-MAD choosing the steps (120 atoms): 6,160 s on 16 vCPUs (AMD EPYC).", "rev-vdW-DF2 single point of a molecule in our DFT code, with a search for lower electronic states (5 atoms): 19 s on 8 vCPUs (AMD EPYC).", "RPBE single point of a molecule in our DFT code, with a search for lower electronic states (5 atoms): 10 s on 8 vCPUs (AMD EPYC).", "HSE06-D3(BJ) single point of a molecule in our DFT code, with a search for lower electronic states (5 atoms): 17 s on 8 vCPUs (AMD EPYC).", "ωB97M-V single point of a molecule in our DFT code, with a search for lower electronic states (5 atoms): 50 s on 8 vCPUs (AMD EPYC).", "rev-vdW-DF2 single point in our DFT code, with a search for lower electronic states (120 atoms): 40 s on 16 vCPUs (AMD EPYC).", "RPBE single point in our DFT code, with a search for lower electronic states (120 atoms): 26 s on 16 vCPUs (AMD EPYC).", "HSE06-D3(BJ) single point in our DFT code, with a search for lower electronic states (120 atoms): 15 s on one H200.", "ωB97M-V single point in our DFT code, with a search for lower electronic states (120 atoms): 28 s on one H200.", "rev-vdW-DF2 single points on 3 structures in our DFT code, with a search for lower electronic states (120 atoms): 129 s on 16 vCPUs (AMD EPYC).", "RPBE single points on 3 structures in our DFT code, with a search for lower electronic states (120 atoms): 210 s on 16 vCPUs (Intel Xeon).", "HSE06-D3(BJ) single points on 3 structures in our DFT code, with a search for lower electronic states (120 atoms): 38 s on one H100.", "ωB97M-V single points on 3 structures in our DFT code, with a search for lower electronic states (120 atoms): 78 s on one H100.", "r²SCAN+rVV10 force constants by finite differences in our DFT code, 4 runs (115 to 120 atoms): 624 to 1,364 s each on 16 vCPUs (AMD EPYC).", "r²SCAN+rVV10 force constants by finite differences in our DFT code (5 atoms): 90 s on 8 vCPUs (AMD EPYC).", "single points of a molecule or a capped cluster in HSE06-D3(BJ), ωB97M-V, r²SCAN+rVV10, in a triple-zeta basis, in our DFT code, 5 runs (5 to 26 atoms): 6 to 41 s each on 8 vCPUs (AMD EPYC, Intel Xeon).", "CCSD(T) of a molecule or a capped cluster in a triple-zeta basis, with MP2 in a quadruple-zeta one, in our DFT code, 4 runs (21 to 26 atoms): 83 to 334 s each on 32 vCPUs (AMD EPYC, Intel Xeon).", "CCSD(T) of a molecule or a capped cluster in a triple-zeta basis, with MP2 in a quadruple-zeta one, in our DFT code (5 atoms): 5 s on 8 vCPUs (AMD EPYC)."]}